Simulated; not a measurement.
{"formula": "K3NaS2", "space_group": "Ibam", "property": "spin–orbit splittings at the band edges", "method": {"name": "r²SCAN with spin–orbit coupling", "program": "our DFT code", "known_error": "In our tests on 11 semiconductors with no atom heavier than tellurium, r²SCAN's split-off energies were typically 5% under the measured ones (in Carrier and Wei, arXiv:cond-mat/0403409), while its gaps are usually too narrow, and its spin splittings have had only one test against measurement (Sakano et al., arXiv:1205.3005)."}, "notes": ["The bands, and so the gap, were made self-consistent with spin–orbit coupling, with no atom moved.", "The crystal has an inversion, which with time reversal keeps every level twofold, so no band's spins are split.", "The remaining notes are on the crystal's structure and ground state.", "The gap in r²SCAN+rVV10 is typically 20 to 30% too narrow, by our tests."], "caution": "The crystal's structure or ground state is in some doubt; see the notes after the results.", "values": {"r²SCAN_gap_without_the_coupling_eV": 2.91, "r²SCAN_gap_with_the_coupling_eV": 2.9, "valence_top_at": "Γ", "conduction_bottom_at": "Γ", "valence_spin_splitting_meV": 0, "valence_spin_splitting_coefficient_α_eV_Å": 0, "conduction_spin_splitting_meV": 0, "conduction_spin_splitting_coefficient_α_eV_Å": 0}, "structure": {"cell": {"a": 7.163, "b": 14.936, "c": 6.476}, "sites": [["K", "4a", 0, 0, 0.25], ["K", "8j", 0.2012, 0.317, 0], ["Na", "4b", 0.5, 0, 0.25], ["S", "8j", 0.2193, 0.6129, 0]], "relaxed_in": "r²SCAN+rVV10", "starting_structure": "a calculated one from the Alexandria database"}, "ground_state": {"method": "r²SCAN+rVV10", "program": "our DFT code", "energy_above_hull_meV_per_atom": 42, "magnetic_order": "none"}, "repeats": [{"of": "a study of the band edges with spin–orbit coupling", "report": ["VASP calculated the crystal again in r²SCAN with spin–orbit coupling, self-consistently and with no atom moved. VASP's levels were taken at the k-points of our DFT code's edges. The bands without the coupling are our DFT code's.", "Band gap with the coupling: 2.91 eV, direct, at Γ.", "Without the coupling, neither edge is a threefold level that lies clear of the other bands, so no split-off energy is given.", "The crystal has an inversion, which with time reversal keeps every level twofold, so no band's spins are split."]}], "notes_on_the_results": {"notes": ["Without the coupling, neither edge is a threefold level that lies clear of the other bands, so no split-off energy is given.", "The remaining notes are on the crystal's structure and ground state.", "Learned potentials relaxed some other structures of this formula and put them higher, and DFT didn't calculate them, so one may still be lower."]}, "run_times": {"this_property": ["Our DFT code, r²SCAN single point, 2 runs (12 atoms): 11 s (32 k-points) and 18 s (120 k-points) on 4 vCPUs (Intel Xeon).", "Our DFT code, r²SCAN single point with band energies (12 atoms, 32 k-points, bands at 60 k-points): 10 s on 16 vCPUs (Intel Xeon).", "Our DFT code, r²SCAN single point with band energies (12 atoms, 32 k-points, bands at 4 k-points): 14 s on 4 vCPUs (Intel Xeon).", "Our DFT code, r²SCAN+SOC single point with band energies (12 atoms, 32 k-points, with a search for the band edges over many further k-points): 12 s on 16 vCPUs (Intel Xeon).", "Together these used 8.7 vCPU-minutes."]}}